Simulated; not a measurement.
{"formula": "LaCrO4", "space_group": "I4_1/amd", "property": "Bader charges", "method": {"name": "r²SCAN+U (U = 1 eV on Cr), with Bader's analysis of the density", "program": "our DFT code", "known_error": "In our tests on over 100 crystals, our DFT code's and VASP's mean charges of an element differed by 0.01 e in the median, and by about 0.3 e at most, in perchlorates, where our DFT code's match a calculation with all the electrons."}, "notes": ["A Bader charge is not an oxidation state: in a salt it's usually smaller, and in an alloy it also counts how the atoms share the space.", "Our own script averages the atoms' charges, and gives any maximum of the density on a bond between two like atoms of a non-metal or metalloid to those atoms.", "The remaining notes are on the crystal's structure and ground state.", "r²SCAN+U can choose the wrong magnetic order, or give one to a crystal that really has none."], "structure": {"origin_choice": 2, "cell": {"a": 7.437, "c": 6.504}, "sites": [["La", "4a", 0, 0.75, 0.125], ["Cr", "4b", 0, 0.25, 0.375], ["O", "16h", 0, 0.0756, 0.2065]], "relaxed_in": "r²SCAN+U (U = 1 eV on Cr)", "starting_structure": "a guess, made by putting other elements into another crystal's structure, and relaxing or resizing it with learned potentials"}, "values": {"mean_charges_e": {"La": 2.25, "Cr": 2.12, "O": -1.09}, "mean_basin_volumes_Å3": {"La": 17.8, "Cr": 7.8, "O": 16.1}}, "ground_state": {"method": "r²SCAN+U", "program": "our DFT code", "energy_above_hull_meV_per_atom": 2, "magnetic_order": "antiferromagnetic"}, "notes_on_the_results": {"notes": ["The remaining notes are on the crystal's structure and ground state.", "In our tests on oxides of tetravalent or pentavalent Cr, so narrow a gap in r²SCAN with a U was typically a quarter of HSE06's. So it may be several times too narrow, though the only one that we could set against measurement was too wide."]}, "run_times": {"this_property": ["Our DFT code, r²SCAN+U single point with Bader charges (12 atoms, 6×6×6 k-mesh, spin-polarised): 53 s on 4 vCPUs (AMD EPYC)."]}}